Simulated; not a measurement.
{"material": "amorphous Y₀.₈Ti₀.₂O₁.₆ on 4H-SiC", "family": "amorphous insulators on GaN and silicon carbide", "design": {"channel": "4H-SiC", "host": "Y", "guest": "Ti", "share": 0.2, "nitrogen": 0}, "what": "one cell of amorphous Y₀.₈Ti₀.₂O₁.₆", "formula": "Ti8Y32O64", "method": "Quenched from the melt with the learned potential PET-MAD, which also gave the vibrations, and relaxed with its cell in r²SCAN (our DFT code). The gap with vibrations is from one snapshot, so its difference from the gap at rest is noisy. A gap is at Γ. It passes over one filled level for every 20 anions, and up to as many empty ones that are spread over fewer than ten atoms. The optical permittivity is from r²SCAN in VASP.", "check_against_measurements": {"summary": "Barriers for holes were compared with 18 photoemission values from three groups, mostly of simple oxides on GaN. A change of insulator within one group's values was 0.63 eV off, against 1.03 eV for predicting no change, but among the metal oxides alone it was hardly better than predicting no change. Barriers for electrons failed the same check (1.6 eV off, no better than no change), and oxynitrides, the interface's own dipole and the other properties are unchecked.", "properties": {"barrier for holes": {"bar": "missed, with an error in a change of 0.63 eV, where 0.5 was allowed and predicting no change gives 1.03", "least_change_taken_as_resolved": "0.65 eV"}}, "failed": {"barrier for electrons": "an error in a change of 1.63 eV, against a bar of 0.50 and 1.60 for predicting no change"}}, "known_limit": "Against 12 measured cases on GaN and SiC, ten of this method's conduction edges were within about 0.8 eV, as often high as low. MgO's was about 3 eV too low, and that of an oxide of Al and Ti 1.5 eV too high. So a change in the barrier for electrons between insulators was no better than predicting none.", "caveats": ["By our own rule, a cell is partly crystallised if its cations' strongest Bragg peak is over half a perfect crystal's. Glassy ones have 0.15 to 0.4 of it, and some lie between.", "The hybrid's gaps of these glasses can miss those of real films by about 2 eV either way. Silica's is 9.9 eV against a measured 8.9 (Afanas'ev and Stesmans, 2000), and MgO's barriers on GaN are 2.3 eV for holes and 0.1 for electrons, against a measured 1.2 and 2.8 (Supardan and colleagues, 2019)."], "quench_ps": 13.8, "partly_crystallised": false, "density_g_cm3": 4.647, "optical_permittivity_zz": 3.869, "gap_ev": {"r2scan": 3.929, "hse06": 5.152, "dielectric_dependent_pbe0": 5.793, "dielectric_dependent_pbe0_with_vibrations": 5.729}, "cations": {"Ti": {"anions_around": 5.25, "median_bond_angstrom": 1.903}, "Y": {"anions_around": 6.344, "median_bond_angstrom": 2.29}}, "largest_force_left_ev_angstrom": 0.025, "structure_from_learned_potential": {"lattice_angstrom": [[11.614, 0.0, 0.0], [0.0, 11.614, 0.0], [0.0, 0.0, 11.614]], "sites_fractional": [["O", 0.268, 0.175, 0.6093], ["Y", 0.5554, 0.2267, 0.3841], ["Y", 0.3721, 0.9964, 0.3634], ["Y", 0.7737, 0.0236, 0.8856], ["O", 0.9688, 0.7951, 0.5795], ["O", 0.1428, 0.8483, 0.7248], ["O", 0.5589, 0.386, 0.9706], ["Y", 0.8287, 0.3195, 0.3006], ["Ti", 0.4489, 0.2931, 0.8949], ["Y", 0.4019, 0.8044, 0.1368], ["O", 0.0241, 0.3811, 0.4942], ["O", 0.5854, 0.8702, 0.1614], ["Y", 0.9565, 0.4544, 0.6754], ["Y", 0.339, 0.4311, 0.3875], ["O", 0.2452, 0.623, 0.8897], ["O", 0.3312, 0.3975, 0.5737], ["O", 0.7794, 0.8877, 0.4706], ["O", 0.3718, 0.2107, 0.3626], ["Y", 0.8784, 0.9607, 0.6113], ["O", 0.4605, 0.1695, 0.7969], ["Y", 0.1544, 0.4134, 0.1434], ["Ti", 0.5724, 0.79, 0.8377], ["O", 0.5331, 0.4268, 0.3636], ["O", 0.0238, 0.8107, 0.3053], ["O", 0.497, 0.7688, 0.7069], ["Y", 0.8822, 0.7342, 0.4218], ["O", 0.5216, 0.2113, 0.5824], ["Y", 0.8718, 0.722, 0.8763], ["O", 0.0229, 0.3211, 0.0173], ["Y", 0.6897, 0.4852, 0.8397], ["O", 0.7241, 0.4201, 0.1558], ["O", 0.0746, 0.6023, 0.6812], ["Y", 0.3456, 0.2125, 0.1752], ["O", 0.8921, 0.8969, 0.7925], ["O", 0.6781, 0.6754, 0.8804], ["O", 0.1649, 0.4893, 0.3192], ["O", 0.1784, 0.0407, 0.4007], ["Y", 0.2402, 0.5072, 0.7293], ["O", 0.9658, 0.4373, 0.2361], ["O", 0.7269, 0.0708, 0.684], ["O", 0.6089, 0.9389, 0.8315], ["Y", 0.2044, 0.6933, 0.3344], ["Y", 0.0817, 0.1936, 0.4665], ["O", 0.4041, 0.0311, 0.1169], ["Y", 0.9187, 0.8205, 0.1368], ["O", 0.7871, 0.8756, 0.0104], ["Ti", 0.015, 0.492, 0.3871], ["O", 0.2383, 0.8715, 0.9609], ["O", 0.6488, 0.1445, 0.9807], ["Ti", 0.6955, 0.2818, 0.054], ["O", 0.0276, 0.7762, 0.9805], ["O", 0.5193, 0.637, 0.1419], ["Y", 0.5224, 0.0222, 0.6791], ["O", 0.7812, 0.3512, 0.9428], ["O", 0.1626, 0.229, 0.1864], ["O", 0.7233, 0.2973, 0.4534], ["O", 0.1641, 0.0957, 0.852], ["O", 0.4379, 0.8226, 0.3372], ["O", 0.0554, 0.6332, 0.446], ["Y", 0.5898, 0.0527, 0.1404], ["O", 0.6789, 0.4416, 0.6608], ["O", 0.3474, 0.6096, 0.4118], ["O", 0.033, 0.0681, 0.5931], ["O", 0.607, 0.6886, 0.4722], ["O", 0.4646, 0.7843, 0.9465], ["Y", 0.7252, 0.2524, 0.6344], ["Y", 0.6734, 0.7232, 0.0905], ["Y", 0.5276, 0.4569, 0.1684], ["Y", 0.0642, 0.9417, 0.8863], ["O", 0.569, 0.0427, 0.3345], ["O", 0.3824, 0.3789, 0.7849], ["Ti", 0.1617, 0.6804, 0.0088], ["Y", 0.3164, 0.7822, 0.8053], ["O", 0.3399, 0.2375, 0.9848], ["Ti", 0.1119, 0.9434, 0.2893], ["O", 0.2874, 0.6733, 0.6508], ["Y", 0.4191, 0.7424, 0.5206], ["O", 0.9435, 0.0895, 0.9444], ["O", 0.5562, 0.2464, 0.1792], ["O", 0.8465, 0.6507, 0.0538], ["Ti", 0.3821, 0.2686, 0.6462], ["Y", 0.0315, 0.2363, 0.8449], ["O", 0.2464, 0.6799, 0.1411], ["Y", 0.8986, 0.4712, 0.0467], ["O", 0.0753, 0.5558, 0.0417], ["O", 0.7983, 0.2028, 0.15], ["O", 0.2084, 0.8153, 0.4932], ["O", 0.8462, 0.5334, 0.4265], ["O", 0.0345, 0.9814, 0.1562], ["O", 0.105, 0.3821, 0.7548], ["Y", 0.2203, 0.9885, 0.6131], ["O", 0.7778, 0.7638, 0.2563], ["O", 0.3562, 0.9645, 0.7583], ["O", 0.8882, 0.2815, 0.7166], ["Y", 0.6315, 0.8482, 0.3547], ["Y", 0.6609, 0.5123, 0.4796], ["Ti", 0.1142, 0.736, 0.6063], ["O", 0.4126, 0.9524, 0.5376], ["O", 0.8687, 0.5391, 0.8285], ["O", 0.3451, 0.4036, 0.1867], ["Y", 0.9919, 0.1642, 0.1298], ["O", 0.9599, 0.1886, 0.3285], ["O", 0.2442, 0.8858, 0.2459], ["Y", 0.3272, 0.0465, 0.923]]}, "structure_after_r2scan": {"lattice_angstrom": [[11.619, 0.256, -0.322], [0.256, 11.482, -0.188], [-0.322, -0.188, 11.405]], "sites_fractional": [["O", 0.3198, 0.1061, 0.5967], ["Y", 0.5748, 0.2106, 0.3898], ["Y", 0.3385, 0.9981, 0.4212], ["Y", 0.7714, 0.037, 0.899], ["O", 0.0154, 0.8629, 0.563], ["O", 0.1487, 0.8441, 0.7478], ["O", 0.5372, 0.3878, 0.9925], ["Y", 0.8039, 0.2818, 0.2503], ["Ti", 0.4554, 0.2691, 0.906], ["Y", 0.3781, 0.8524, 0.1416], ["O", 0.027, 0.3894, 0.49], ["O", 0.5697, 0.8553, 0.1848], ["Y", 0.9268, 0.4816, 0.6536], ["Y", 0.3338, 0.4299, 0.4047], ["O", 0.2465, 0.602, 0.9107], ["O", 0.3044, 0.3602, 0.5771], ["O", 0.7773, 0.8748, 0.5041], ["O", 0.3961, 0.1695, 0.3577], ["Y", 0.8683, 0.9648, 0.6405], ["O", 0.4412, 0.148, 0.7857], ["Y", 0.1472, 0.3959, 0.1567], ["Ti", 0.5569, 0.7844, 0.8464], ["O", 0.5279, 0.4097, 0.384], ["O", 0.0373, 0.8663, 0.3018], ["O", 0.4983, 0.6693, 0.7396], ["Y", 0.9078, 0.7681, 0.4213], ["O", 0.537, 0.2153, 0.5865], ["Y", 0.872, 0.7178, 0.8646], ["O", 0.0214, 0.3283, 0.9901], ["Y", 0.6502, 0.5188, 0.7949], ["O", 0.7564, 0.4045, 0.0929], ["O", 0.9846, 0.6653, 0.6986], ["Y", 0.3259, 0.1698, 0.1798], ["O", 0.8917, 0.8974, 0.8161], ["O", 0.6804, 0.6837, 0.8949], ["O", 0.1599, 0.5008, 0.3228], ["O", 0.1278, 0.0702, 0.4294], ["Y", 0.2508, 0.4772, 0.741], ["O", 0.9572, 0.4117, 0.245], ["O", 0.7291, 0.0894, 0.7048], ["O", 0.6436, 0.9086, 0.8144], ["Y", 0.2216, 0.7214, 0.3551], ["Y", 0.9755, 0.2064, 0.4783], ["O", 0.4274, 0.0297, 0.0868], ["Y", 0.9171, 0.8391, 0.1364], ["O", 0.7623, 0.9233, 0.0505], ["Ti", 0.0098, 0.4966, 0.3821], ["O", 0.255, 0.8812, 0.9672], ["O", 0.5893, 0.1617, 0.9601], ["Ti", 0.6824, 0.2943, 0.9966], ["O", 0.0346, 0.7678, 0.9774], ["O", 0.6213, 0.5764, 0.2327], ["Y", 0.5468, 0.0174, 0.6824], ["O", 0.7046, 0.33, 0.844], ["O", 0.1445, 0.2088, 0.1813], ["O", 0.7713, 0.2621, 0.4407], ["O", 0.1745, 0.0821, 0.8177], ["O", 0.3887, 0.8259, 0.3347], ["O", 0.0723, 0.6555, 0.4659], ["Y", 0.6191, 0.0348, 0.1358], ["O", 0.7092, 0.471, 0.6245], ["O", 0.3513, 0.6088, 0.4406], ["O", 0.001, 0.0971, 0.6309], ["O", 0.5961, 0.6992, 0.4808], ["O", 0.4749, 0.7693, 0.9742], ["Y", 0.7242, 0.2722, 0.6464], ["Y", 0.6742, 0.7108, 0.1169], ["Y", 0.5188, 0.4288, 0.1861], ["Y", 0.0719, 0.9432, 0.9054], ["O", 0.6392, 0.0452, 0.3226], ["O", 0.41, 0.3641, 0.7798], ["Ti", 0.1583, 0.6684, 0.0263], ["Y", 0.3086, 0.7554, 0.8238], ["O", 0.337, 0.2294, 0.9833], ["Ti", 0.0897, 0.0175, 0.2764], ["O", 0.2433, 0.6481, 0.6653], ["Y", 0.4308, 0.744, 0.5508], ["O", 0.9487, 0.1062, 0.8996], ["O", 0.6119, 0.258, 0.2035], ["O", 0.8536, 0.6699, 0.0542], ["Ti", 0.3918, 0.2391, 0.6428], ["Y", 0.0362, 0.2334, 0.7986], ["O", 0.2413, 0.7118, 0.1578], ["Y", 0.9036, 0.483, 0.0199], ["O", 0.0764, 0.5529, 0.071], ["O", 0.7878, 0.1765, 0.0693], ["O", 0.2533, 0.8481, 0.518], ["O", 0.8662, 0.568, 0.4367], ["O", 0.032, 0.9885, 0.1039], ["O", 0.0904, 0.4078, 0.7471], ["Y", 0.1626, 0.9927, 0.6232], ["O", 0.7929, 0.783, 0.2647], ["O", 0.4198, 0.897, 0.7699], ["O", 0.902, 0.2955, 0.6635], ["Y", 0.6224, 0.8621, 0.3789], ["Y", 0.6674, 0.5405, 0.431], ["Ti", 0.0993, 0.7306, 0.6249], ["O", 0.5025, 0.9308, 0.5205], ["O", 0.8475, 0.527, 0.8325], ["O", 0.3367, 0.375, 0.2068], ["Y", 0.9817, 0.1709, 0.0811], ["O", 0.9466, 0.1441, 0.2838], ["O", 0.2426, 0.994, 0.2402], ["Y", 0.3447, 0.0335, 0.9013]]}, "run_times": ["r²SCAN and HSE06 on the channel's crystal in our DFT code (8 atoms): 8 s on 16 vCPUs (Intel Xeon).", "melt, quench and vibrations of the glass with PET-MAD, 6 runs (104 atoms): 2,164 to 2,673 s each on 4 vCPUs (AMD EPYC).", "r²SCAN relaxation of the glass in our DFT code, 6 runs (104 atoms): 203 to 1,506 s each on 16 vCPUs (AMD EPYC, Intel Xeon).", "levels of the glass in our DFT code, once with HSE06 and twice with dielectric-dependent PBE0, 6 runs (104 atoms): 273 to 730 s each on 16 vCPUs (AMD EPYC, Intel Xeon).", "melt and quench of the insulator on the channel with PET-MAD, 10 runs (271 atoms): 1,185 to 1,852 s each on 16 vCPUs (AMD EPYC).", "r²SCAN relaxation of the stack in our DFT code, 10 runs (367 atoms): 269 to 738 s each on 16 vCPUs (Intel Xeon)."]}